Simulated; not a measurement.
{"formula": "Sr2PtZn3Ge4", "space_group": "P-4m2", "property": "electric field gradients and quadrupole couplings", "method": {"name": "r²SCAN", "program": "dft", "known_error": "These runs use's own PAW data, which differ from the ground state's."}, "notes": ["The gradients are for atoms at rest. Vzz is the tensor's principal value of largest size. A coupling is the size of eQVzz/h, for the isotope's tabulated quadrupole moment Q (Stone, IAEA, INDC(NDS)-0833, 2021). A site's number counts its element's sites in the structure's order.", "Spin–orbit coupling is left out, which can move the gradients at and beside Pt. In our tests it moved some heavy elements' by next to nothing, and Bi's in Bi₂Se₃ by over half.", "We haven't compared a gradient at Pt with measurement, so the known error doesn't cover it."], "caution": "Some of these results are doubtful; see the notes after them.", "structure": {"cell": {"a": 4.391, "c": 10.409}, "sites": [["Sr", "2g", 0, 0.5, 0.2477], ["Pt", "1a", 0, 0, 0], ["Zn", "1b", 0.5, 0.5, 0], ["Zn", "2g", 0, 0.5, 0.6322], ["Ge", "1c", 0.5, 0.5, 0.5], ["Ge", "1d", 0, 0, 0.5], ["Ge", "2g", 0, 0.5, 0.8736]], "relaxed_in": "r²SCAN", "starting_structure": "a calculated one from the Alexandria database"}, "values": {"sites": {"Sr": {"Vzz_1e21_V_per_m2": -0.98, "asymmetry": 0.45, "isotope": "87Sr", "quadrupole_coupling_size_MHz": 7.23, "highest_NQR_line_MHz": 1.19}, "Pt": {"Vzz_1e21_V_per_m2": -1.51, "asymmetry": 0.0, "Vzz_axis": "along c"}, "Zn1": {"Vzz_1e21_V_per_m2": -1.57, "asymmetry": 0.0, "isotope": "67Zn", "quadrupole_coupling_size_MHz": 4.63, "highest_NQR_line_MHz": 1.39}, "Zn2": {"Vzz_1e21_V_per_m2": -1.62, "asymmetry": 0.15, "isotope": "67Zn", "quadrupole_coupling_size_MHz": 4.78, "highest_NQR_line_MHz": 1.43}, "Ge1": {"Vzz_1e21_V_per_m2": -13.0, "asymmetry": 0.0, "isotope": "73Ge", "quadrupole_coupling_size_MHz": 61.6, "highest_NQR_line_MHz": 10.3}, "Ge2": {"Vzz_1e21_V_per_m2": -11.4, "asymmetry": 0.0, "isotope": "73Ge", "quadrupole_coupling_size_MHz": 54.1, "highest_NQR_line_MHz": 9.01}, "Ge3": {"Vzz_1e21_V_per_m2": 0.99, "asymmetry": 0.32, "isotope": "73Ge", "quadrupole_coupling_size_MHz": 4.67, "highest_NQR_line_MHz": 0.772}}}, "ground_state": {"method": "r²SCAN", "program": "dft", "energy_above_hull_meV_per_atom": 54, "magnetic_order": "none"}, "notes_on_the_results": {"notes": ["By Löwdin's projections in the DFT code, Pt's d orbitals hold 9.07 electrons, and dxy + dx²−y² − (dxz + dyz)/2 − dz² is +0.03, with z along the axis of Vzz. These counts move charge from anions to cations, so they compare only between sites with like neighbours, and to about 0.03 electron. A positive imbalance makes Vzz more positive, but uneven p orbitals, which aren't counted, often outweigh it.", "The gradient at Pt is what is left of large parts that cancel.", "At Sr, Zn1, Zn2, Ge1, Ge2 and Ge3, a coarser mesh of k-points may change the gradient by up to a quarter, or by 0.04 × 10²¹ V/m² where it is small."]}, "run_times": {"this_property": ["r²SCAN single point with electric field gradients (10 atoms, 1,960 k-points): 69 s on 4 vCPUs (Intel Xeon).", "r²SCAN single point with electric field gradients on a coarser k-mesh as a check (10 atoms, 968 k-points): 38 s on 4 vCPUs (Intel Xeon).", "r²SCAN single point (10 atoms, 432 k-points): 42 s on 4 vCPUs (AMD EPYC).", "Together these used 9.9 vCPU-minutes."]}}